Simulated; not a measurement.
{"formula": "IrPt2Zn4", "space_group": "Cmmm", "property": "Mössbauer parameters", "of": {"nucleus": "193Ir"}, "method": {"name": "r²SCAN", "program": "dft", "known_error": "These runs use's own PAW data, which differ from the ground state's."}, "notes": ["Spin–orbit coupling is left out, which can move the gradients at and beside Ir and Pt. In our tests it moved some heavy elements' by next to nothing, and Bi's in Bi₂Se₃ by over half."], "values": {"sites": {"Ir": {"isomer_shift_mm_per_s": -0.79, "quadrupole_splitting_mm_per_s": -2.12, "Vzz_1e21_V_per_m2": -12.7, "asymmetry": 0.71, "Vzz_axis": "along b"}}}, "structure": {"cell": {"a": 5.81, "b": 8.547, "c": 4.286}, "sites": [["Ir", "2a", 0, 0, 0], ["Pt", "4j", 0, 0.2366, 0.5], ["Zn", "4e", 0.25, 0.25, 0], ["Zn", "4h", 0.2755, 0, 0.5]], "relaxed_in": "r²SCAN", "starting_structure": "a calculated one from the Alexandria database"}, "ground_state": {"method": "r²SCAN", "program": "dft", "energy_above_hull_meV_per_atom": 89, "magnetic_order": "none"}, "notes_on_the_results": {"notes": ["The parameters are for atoms at rest. Velocities are for the γ ray of 73 keV. The splitting has the sign of eQVzz, for the ground level's tabulated quadrupole moment Q of +751 mb (Stone, IAEA, INDC(NDS)-0833, 2021).", "By Löwdin's projections in the DFT code, Ir's d orbitals hold 8.65 electrons, and dxy + dx²−y² − (dxz + dyz)/2 − dz² is +0.14, with z along the axis of Vzz. These counts move charge from anions to cations, so they compare only between sites with like neighbours, and to about 0.03 electron. A positive imbalance makes Vzz more positive, but uneven p orbitals, which aren't counted, often outweigh it.", "The isomer shift is against Ir metal, from the density at the nucleus by a straight line that is fitted to the measured shifts of 7 sites. So few sites make the known error itself unsure, and five of them are complex ions, which we calculated in salts of our own choice."]}, "run_times": {"this_property": ["r²SCAN single point with electric field gradients (7 atoms, 3,920 k-points): 95 s on 4 vCPUs (Intel Xeon).", "r²SCAN single point with electric field gradients on a coarser k-mesh as a check (7 atoms, 1,728 k-points): 22 s on 4 vCPUs (Intel Xeon).", "r²SCAN single point (7 atoms, 768 k-points): 51 s on 4 vCPUs (Intel Xeon).", "Together these used 11 vCPU-minutes."]}}